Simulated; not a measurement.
{"material": "amorphous SiO₂/largely crystalline HfO₂ with an oxide layer of 50% Ga and 50% Yb", "family": "dipole layers between amorphous silica and largely crystalline hafnia", "design": {"dopant": "Ga", "codopant": "Yb", "share": 50}, "added_cations_1e14_per_cm2": {"Ga": 3.63, "Yb": 3.63}, "method": "Learned potentials made this structure. NEP89 quenched the two films, and PET-MAD relaxed them, and then, with every mass set to 25 u, melted the middle of the stack at 5000 K, held it at 3200 K for 4.5 ps, cooled it to 1400 K in 9 ps and then to 100 K, and relaxed it. r²SCAN in VASP at 420 eV (PAW, Γ point, dipole correction) then relaxed it for up to 12 steps, towards 0.12 eV/Å. Atoms tagged 0 stayed where the potentials put them, and those tagged 2 moved as one body. A threshold shift is the vacuum step of a blank, which is the same stack with a layer of HfO₂, less this stack's. The learned potential is poor for open 4f shells, so it melted Lu in place of Yb, and only the DFT relaxation tells the two apart. There Yb is trivalent, with its 4f electrons held in the core, so their levels are left out of the gap. Our DFT code has no PAW file of Eu, Gd or Yb with 4f in the core, so VASP calculated these cells. The undoped ones are our DFT code's.", "check_against_measurements": "This method missed its check: for six elements, differences between mean shifts were 0.32 V off, where 0.25 was allowed and predicting no change gives 0.44. That supports a large change's direction, and not its size. The other quantities are unchecked. No measured shift was compared for Ga. No measured shift was compared for Yb.", "limits": "There is no silicon channel, gate metal or fixed charge, and the layer was put at the interface by hand. The potentials have no explicit long-range electrostatics. PET-MAD's energies favour large dipoles more than r²SCAN's do, so it probably exaggerates differences between layers. The slab's free faces can set its gap. The melt's height is fixed by an assumed volume for each oxide, which the added thickness mostly repeats.", "note": "This is one small glass. Its step scatters from glass to glass by 0.6 to 1.2 V, depending on the layer, so only the mean of many is a prediction. A state's shares are of its weight inside VASP's PAW spheres, and another division would give other shares.", "zero_of_the_shifts": "The blank only adds HfO₂ to HfO₂, which should shift nothing, yet its vacuum step lies 0.26 ± 0.05 V from that of the stack with no layer, for an unknown cause. So the zero of these shifts is unsure by about that much, and those from the blank were mostly more negative than the measured ones.", "threshold_shift_of_all_cells_V": {"mean": 0.029, "standard_error": 0.077, "cells": 128, "mean_from_the_stack_with_no_layer": 0.294}, "r2SCAN": {"vacuum_step_hafnia_less_silica_eV": -2.479, "slab_gap_eV": 3.175, "highest_filled_state_shares": {"Si": 0.01, "O": 0.96, "Hf": 0.02, "Yb": 0.01, "Ga": 0.0}, "lowest_empty_state_shares": {"Si": 0.0, "O": 0.13, "Hf": 0.87, "Yb": 0.0, "Ga": 0.0}, "threshold_shift_V": 0.638, "largest_force_left_eV_per_angstrom": 0.135, "dopants": {"Ga": {"effective_coordination_number": 3.89, "oxygen_bond_angstrom": 1.873, "share_of_its_oxygens_on_Si": 0.38, "share_of_its_oxygens_on_Hf": 0.54}, "Yb": {"effective_coordination_number": 5.26, "oxygen_bond_angstrom": 2.194, "share_of_its_oxygens_on_Si": 0.38, "share_of_its_oxygens_on_Hf": 0.67}}, "Si_O_Si_bridges": 41, "oxygens_on_one_Si": 14, "O_O_bonds": 0}, "structure_from_the_learned_potentials": {"cell_angstrom": [10.5, 10.5, 29.0], "elements": "Si O O O O Si Si O O O Si O Si O O Si Si O Si Si O O O O O O O Si O O Si O O O O O O O Si O Si Si O O Si O Si O O O O Si O O O O Si O O O Si O O Si O O Si O O Si Si Si O O O O Hf O O Hf Hf O O O O O Hf O O O O O Hf O O O Hf O O O O O O Hf O O Hf Hf Hf O O O O O Hf O O Hf Hf Hf O O Hf O O Hf O O O O Hf Hf O O Hf O Hf O Hf Hf O Hf Hf O O O Yb Yb Ga Ga O O O O Ga O O Yb O Ga O O O Yb", "tags": "11111010010010001101010101001101001111001001101010010010000111100101101111211121121112111212112221221111212212122111111222222121212211222212222211111111111111111111", "positions_angstrom": [[6.66, 3.226, 14.867], [6.174, 4.657, 11.984], [8.751, 8.161, 13.752], [7.418, 9.722, 11.909], [8.395, 5.568, 12.972], [1.683, 9.349, 6.011], [9.165, 6.852, 9.677], [3.358, 4.165, 8.607], [4.925, 0.256, 5.768], [8.243, 7.992, 10.296], [9.61, 0.079, 6.195], [5.833, 0.377, 8.235], [1.259, 9.959, 11.369], [0.012, 7.313, 8.887], [5.95, 8.423, 5.439], [5.747, 9.278, 8.505], [7.864, 2.21, 10.166], [3.773, 5.526, 12.85], [7.364, 8.308, 6.283], [4.764, 1.777, 11.108], [2.105, 6.207, 7.854], [9.683, 5.843, 10.782], [8.967, 1.576, 6.017], [8.948, 0.188, 13.718], [4.511, 8.769, 7.56], [5.702, 8.958, 10.059], [7.072, 8.589, 7.866], [4.584, 9.181, 5.966], [8.797, 1.146, 10.987], [9.834, 9.316, 15.968], [1.116, 0.447, 8.316], [4.222, 3.097, 11.974], [8.209, 4.13, 6.707], [3.106, 8.949, 5.288], [6.144, 7.331, 11.929], [1.59, 4.892, 10.272], [6.252, 1.934, 10.471], [2.464, 8.939, 11.76], [8.014, 2.541, 6.939], [8.266, 6.064, 8.608], [6.9, 8.422, 11.102], [0.682, 6.831, 7.483], [0.907, 7.991, 6.404], [10.212, 9.578, 11.695], [4.844, 4.378, 12.836], [1.533, 2.036, 8.301], [8.862, 10.422, 12.082], [8.243, 2.182, 8.511], [1.657, 0.687, 12.393], [2.145, 10.183, 7.323], [6.48, 2.259, 6.532], [8.731, 9.441, 14.766], [10.131, 0.107, 7.753], [10.202, 5.732, 6.827], [4.479, 0.572, 12.126], [7.892, 6.78, 6.114], [8.597, 5.654, 7.058], [3.987, 2.076, 7.341], [8.492, 9.428, 5.876], [1.148, 6.53, 12.366], [0.531, 5.329, 11.481], [3.678, 6.474, 9.9], [8.218, 3.608, 10.929], [5.31, 1.259, 6.972], [0.48, 10.253, 5.317], [3.552, 1.873, 9.963], [3.064, 2.584, 8.539], [1.293, 10.417, 9.816], [0.329, 3.959, 12.27], [2.675, 5.5, 9.174], [8.462, 6.604, 14.219], [7.697, 4.262, 12.334], [3.569, 7.895, 19.609], [3.575, 0.342, 15.268], [1.975, 9.366, 21.898], [1.825, 0.04, 18.001], [3.297, 10.05, 13.469], [2.182, 5.959, 15.247], [8.974, 9.366, 21.897], [2.158, 3.987, 15.599], [1.965, 6.731, 19.404], [3.726, 9.039, 23.711], [3.76, 5.432, 20.077], [3.489, 2.593, 19.514], [0.186, 0.164, 20.092], [1.971, 1.393, 21.697], [0.021, 4.204, 18.23], [5.399, 5.651, 17.997], [5.18, 0.586, 17.733], [5.474, 4.114, 21.897], [7.245, 5.863, 19.925], [8.975, 4.117, 21.9], [5.378, 6.923, 19.598], [1.925, 7.932, 17.502], [3.724, 1.346, 23.651], [0.224, 6.599, 23.662], [3.726, 10.478, 22.18], [7.032, 6.692, 15.008], [7.225, 6.597, 23.656], [1.976, 4.117, 21.895], [0.22, 5.472, 20.005], [5.868, 3.233, 18.77], [3.756, 0.134, 20.037], [5.32, 1.467, 19.574], [0.227, 3.788, 23.71], [5.257, 3.919, 14.349], [5.474, 7.893, 23.287], [0.224, 10.48, 22.181], [7.248, 4.594, 17.969], [7.223, 3.788, 23.712], [8.632, 3.261, 18.712], [0.224, 9.041, 23.71], [8.972, 1.394, 21.7], [7.21, 0.617, 19.846], [3.972, 4.201, 18.439], [0.5, 2.62, 19.376], [3.687, 3.121, 16.691], [9.142, 1.504, 19.562], [9.127, 6.882, 19.57], [8.974, 7.894, 23.288], [8.976, 6.645, 21.703], [3.726, 6.597, 23.659], [5.474, 2.642, 23.286], [5.472, 1.392, 21.7], [0.224, 1.347, 23.653], [1.942, 1.217, 19.596], [7.223, 9.039, 23.711], [2.067, 5.064, 18.094], [5.472, 6.64, 21.703], [0.387, 7.982, 19.485], [8.975, 2.642, 23.286], [1.974, 7.894, 23.291], [4.504, 8.068, 16.326], [5.902, 8.587, 18.725], [0.225, 5.232, 22.188], [5.476, 9.364, 21.895], [3.726, 5.231, 22.186], [7.225, 1.346, 23.658], [0.085, 9.352, 17.845], [7.225, 5.229, 22.185], [1.973, 6.645, 21.706], [1.975, 2.642, 23.283], [7.226, 10.48, 22.184], [3.724, 3.788, 23.711], [9.2, 0.445, 17.926], [9.887, 6.294, 14.96], [1.968, 2.756, 12.086], [3.777, 9.326, 18.033], [5.853, 8.107, 14.955], [4.605, 1.525, 16.118], [6.264, 1.79, 15.473], [0.49, 3.514, 16.485], [7.633, 3.159, 13.561], [7.271, 4.081, 16.111], [2.787, 7.603, 15.849], [1.913, 8.483, 14.479], [7.222, 9.414, 15.533], [7.269, 9.864, 17.69], [8.692, 8.446, 18.44], [0.887, 6.926, 14.101], [4.632, 8.593, 13.668], [9.058, 5.664, 17.953], [2.343, 2.948, 14.063], [4.025, 7.288, 11.753]]}, "structure_after_r2SCAN": {"cell_angstrom": [10.5, 10.5, 29.0], "elements": "Si O O O O Si Si O O O Si O Si O O Si Si O Si Si O O O O O O O Si O O Si O O O O O O O Si O Si Si O O Si O Si O O O O Si O O O O Si O O O Si O O Si O O Si O O Si Si Si O O O O Hf O O Hf Hf O O O O O Hf O O O O O Hf O O O Hf O O O O O O Hf O O Hf Hf Hf O O O O O Hf O O Hf Hf Hf O O Hf O O Hf O O O O Hf Hf O O Hf O Hf O Hf Hf O Hf Hf O O O Yb Yb Ga Ga O O O O Ga O O Yb O Ga O O O Yb", "tags": "11111010010010001101010101001101001111001001101010010010000111100101101111211121121112111212112221221111212212122111111222222121212211222212222211111111111111111111", "positions_angstrom": [[6.772, 3.321, 14.69], [6.249, 4.777, 11.824], [8.749, 8.288, 13.65], [7.441, 9.846, 11.786], [8.392, 5.676, 12.933], [1.683, 9.349, 6.011], [9.166, 6.848, 9.674], [3.358, 4.165, 8.607], [4.925, 0.256, 5.768], [8.244, 7.975, 10.319], [9.61, 0.079, 6.195], [5.833, 0.377, 8.235], [1.27, 10.029, 11.357], [0.012, 7.313, 8.887], [5.95, 8.423, 5.439], [5.747, 9.278, 8.505], [7.898, 2.274, 10.13], [3.874, 5.692, 12.816], [7.364, 8.308, 6.283], [4.794, 1.896, 11.083], [2.105, 6.207, 7.854], [9.712, 5.849, 10.783], [8.967, 1.576, 6.017], [8.962, 0.336, 13.608], [4.511, 8.769, 7.56], [5.686, 8.918, 10.065], [7.072, 8.589, 7.866], [4.584, 9.181, 5.966], [8.88, 1.244, 10.93], [9.837, 9.522, 15.829], [1.116, 0.447, 8.316], [4.246, 3.291, 11.814], [8.209, 4.13, 6.707], [3.106, 8.949, 5.288], [6.186, 7.466, 12.059], [1.6, 4.875, 10.283], [6.292, 2.006, 10.471], [2.529, 9.078, 11.727], [8.014, 2.541, 6.939], [8.266, 6.064, 8.608], [6.927, 8.473, 11.112], [0.682, 6.831, 7.483], [0.907, 7.991, 6.404], [10.229, 9.618, 11.666], [4.922, 4.528, 12.692], [1.533, 2.036, 8.301], [8.895, 10.513, 11.995], [8.243, 2.182, 8.511], [1.634, 0.784, 12.359], [2.145, 10.183, 7.323], [6.48, 2.259, 6.532], [8.733, 9.588, 14.64], [10.131, 0.107, 7.753], [10.202, 5.732, 6.827], [4.48, 0.778, 12.19], [7.892, 6.78, 6.114], [8.597, 5.654, 7.058], [3.987, 2.076, 7.341], [8.492, 9.428, 5.876], [1.206, 6.724, 12.236], [0.591, 5.433, 11.486], [3.67, 6.477, 9.916], [8.292, 3.695, 10.822], [5.31, 1.259, 6.972], [0.48, 10.253, 5.317], [3.568, 1.878, 9.955], [3.064, 2.584, 8.539], [1.305, 10.439, 9.808], [0.464, 4.146, 12.429], [2.675, 5.5, 9.174], [8.477, 6.736, 14.151], [7.766, 4.376, 12.209], [3.613, 8.268, 19.283], [3.605, 0.425, 15.309], [2.018, 9.812, 21.583], [1.857, 0.398, 17.758], [3.273, 10.226, 13.448], [2.198, 6.171, 15.034], [9.016, 9.812, 21.582], [2.183, 4.184, 15.314], [2.007, 7.117, 19.097], [3.768, 9.486, 23.396], [3.81, 5.821, 19.777], [3.535, 2.984, 19.228], [0.226, 0.567, 19.796], [2.014, 1.839, 21.382], [0.068, 4.59, 17.937], [5.457, 5.995, 17.704], [5.232, 0.94, 17.521], [5.517, 4.56, 21.582], [7.281, 6.243, 19.648], [9.018, 4.564, 21.585], [5.411, 7.307, 19.275], [1.922, 8.258, 17.274], [3.767, 1.793, 23.336], [0.266, 7.045, 23.347], [3.769, 10.925, 21.865], [7.075, 6.833, 14.996], [7.268, 7.044, 23.341], [2.018, 4.564, 21.58], [0.259, 5.859, 19.714], [5.91, 3.618, 18.492], [3.784, 0.543, 19.756], [5.358, 1.87, 19.29], [0.27, 4.234, 23.395], [5.368, 4.011, 14.18], [5.517, 8.34, 22.972], [0.266, 10.927, 21.866], [7.295, 4.962, 17.669], [7.266, 4.234, 23.397], [8.682, 3.674, 18.466], [0.266, 9.488, 23.395], [9.015, 1.84, 21.385], [7.259, 1.03, 19.576], [4.016, 4.579, 18.153], [0.542, 3.0, 19.067], [3.704, 3.421, 16.459], [9.186, 1.914, 19.255], [9.153, 7.251, 19.277], [9.016, 8.34, 22.973], [9.018, 7.091, 21.388], [3.769, 7.044, 23.344], [5.517, 3.088, 22.971], [5.515, 1.839, 21.386], [0.267, 1.794, 23.338], [1.991, 1.62, 19.3], [7.265, 9.485, 23.396], [2.11, 5.414, 17.831], [5.515, 7.087, 21.388], [0.414, 8.347, 19.237], [9.017, 3.089, 22.971], [2.016, 8.341, 22.976], [4.517, 8.225, 16.206], [5.95, 8.97, 18.461], [0.268, 5.679, 21.873], [5.518, 9.81, 21.58], [3.768, 5.678, 21.871], [7.268, 1.793, 23.343], [0.116, 9.729, 17.672], [7.268, 5.676, 21.87], [2.016, 7.091, 21.391], [2.017, 3.089, 22.968], [7.268, 10.927, 21.869], [3.767, 4.235, 23.396], [9.241, 0.839, 17.646], [9.922, 6.459, 14.864], [2.01, 2.851, 11.989], [3.804, 9.717, 17.695], [5.868, 8.235, 14.833], [4.609, 1.815, 15.878], [6.331, 1.895, 15.297], [0.551, 3.768, 16.26], [7.729, 3.224, 13.385], [7.385, 4.199, 15.909], [2.812, 7.803, 15.663], [1.865, 8.735, 14.359], [7.224, 9.571, 15.374], [7.302, 10.26, 17.453], [8.711, 8.874, 18.283], [0.868, 7.16, 13.96], [4.577, 8.754, 13.609], [9.089, 6.043, 17.664], [2.552, 2.949, 13.946], [4.054, 7.455, 11.688]]}, "run_times": ["melt and quench of 2 cells with the learned potential PET-MAD, 64 runs (164 atoms): 2,583 to 5,877 s each on 4 vCPUs (AMD EPYC, Intel Xeon).", "r²SCAN relaxation in VASP, 128 runs (164 atoms): 961 to 6,635 s each on 16 vCPUs (AMD EPYC, Intel Xeon).", "HSE06 single point in VASP, 4 runs (164 atoms): 1,147 to 1,885 s each on 16 vCPUs (AMD EPYC, Intel Xeon)."]}